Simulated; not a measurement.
{"formula": "Ba6Sb2PN", "space_group": "P2_1/c", "property": "effective masses", "method": {"name": "r²SCAN+rVV10 without spin–orbit coupling or phonons, as the bare bands' conductivity masses, averaged over each edge's carriers at 300 K", "program": "The DFT code and BoltzTraP2 26.3.1", "known_error": "In our tests against HSE06 with spin–orbit coupling, r²SCAN's mean masses were 8% off for the electrons of 12 semiconductors and 13% off for the holes of nine, which were mostly too light."}, "notes": ["A carrier's mass is the harmonic mean over directions.", "The distance to the next band is the least at one k-point, among the states within 0.1 eV of the edge.", "The remaining notes are on the crystal's structure and ground state.", "Without spin–orbit coupling, a narrow gap in r²SCAN+rVV10 of a compound of Sb, Te, Hg or Tl can be too wide as well as too narrow."], "values": {"electron_mass_mₑ": 0.75, "electron_masses_by_direction_mₑ": {"along b": 0.55, "at 7° from the normal to the ab plane": 0.68, "at 7° from a": 1.4}, "electron_density_of_states_mass_mₑ": 0.76, "effective_density_of_conduction_states_at_300_K_per_cm3": 1.7e+19, "conduction_bottom_at": "Γ", "distance_to_the_next_conduction_band_eV": 0.19, "hole_mass_mₑ": 0.93, "hole_masses_by_direction_mₑ": {"normal to the ab plane": 0.62, "along b": 1.1, "along a": 1.4}, "hole_density_of_states_mass_mₑ": 1.6, "effective_density_of_valence_states_at_300_K_per_cm3": 4.9e+19, "valence_top_at": "Γ", "distance_to_the_next_valence_band_eV": 0.0}, "structure": {"cell": {"a": 7.938, "b": 8.264, "c": 13.902, "beta": 124.57}, "sites": [["Ba", "4e", 0.1838, 0.0258, 0.265], ["Ba", "4e", 0.2566, 0.6872, 0.0422], ["Ba", "4e", 0.36, 0.2144, 0.0447], ["Sb", "4e", 0.2666, 0.0564, 0.7504], ["P", "2a", 0, 0, 0], ["N", "2d", 0.5, 0, 0.5]], "relaxed_in": "r²SCAN+rVV10", "starting_structure": "a calculated one from the Alexandria database"}, "ground_state": {"method": "r²SCAN+rVV10", "program": "dft", "energy_above_hull_meV_per_atom": 64, "magnetic_order": "none"}, "run_times": {"this_property": ["r²SCAN+rVV10 single point with band energies, 6 runs (20 atoms, 36 k-points): from 18 s (bands at 25 k-points) to 70 s (bands at 320 k-points) on 16 vCPUs (AMD EPYC), summing to 4.8 min.", "BoltzTraP2, band interpolation and Boltzmann transport (20 atoms, 10 bands, 689 irreducible k-points): 9 s on 4 vCPUs (AMD EPYC).", "Together these used 77 vCPU-minutes."]}}